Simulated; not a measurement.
{"formula": "Ti8ON4", "space_group": "P-4m2", "property": "phonon-limited electrical resistivity", "method": {"name": "Harmonic phonons and their coupling to the electrons by linear response in r²SCAN, without spin–orbit coupling, and then the Boltzmann equation, whose result our own script scales to the converged plasma energy", "program": "dft", "known_error": "In our tests it gave 0.35 to 1.6 times the measured resistivities of 37 compounds, and typically 0.85 times."}, "notes": ["The mesh of phonons stands for a supercell 12 Å wide. The electrons' smearing of 0.4 eV, with which the phonons were calculated, can hide a weak charge-density wave. For the sums over the Fermi surface, the phonons and their coupling were interpolated onto a much denser mesh.", "The resistivity that is given without an axis is the inverse of the conductivity's mean over directions, the mean free path is a mean too, and the plasma energy a root mean square.", "In our tests on 20 superconductors, λ in r²SCAN was typically 1.5 times the value inferred from experiment."], "caution": "Some of these results are doubtful; see the notes after them.", "structure": {"cell": {"a": 4.19, "c": 8.52}, "sites": [["Ti", "2e", 0, 0, 0.2495], ["Ti", "2f", 0.5, 0.5, 0.2566], ["Ti", "2g", 0, 0.5, 0.0122], ["Ti", "2g", 0, 0.5, 0.484], ["O", "1a", 0, 0, 0], ["N", "1c", 0.5, 0.5, 0.5], ["N", "1d", 0, 0, 0.5], ["N", "2g", 0, 0.5, 0.2497]], "relaxed_in": "r²SCAN", "starting_structure": "a calculated one, made by putting other elements into a structure from the Materials Project or the Crystallography Open Database and relaxing it with the learned potential PET-OMat"}, "values": {"resistivity_300K_microohm_cm": 86, "resistivity_by_axis_300K_microohm_cm": {"a": 90, "c": 77}, "resistivity_rise_300K_percent_per_K": 0.42, "resistivity_77K_microohm_cm": 9.1, "resistivity_of_8nm_wire_along_best_of_three_axes_300K_microohm_cm": 96, "current_weighted_mean_free_path_300K_nm": 2.4, "drude_lifetime_300K_fs": 6.7, "electronic_thermal_conductivity_by_wiedemann_franz_300K_W_per_m_K": 8.6, "plasma_energy_eV": 2.9, "plasma_energy_by_axis_eV": {"a": 2.9, "c": 3.0}, "root_mean_square_fermi_speed_1e6_m_per_s": 0.25, "states_of_both_spins_at_fermi_level_per_eV_per_atom": 0.6, "electron_phonon_coupling_lambda": 0.68, "transport_electron_phonon_coupling": 0.71, "phonon_energy_below_which_half_of_the_transport_coupling_lies_meV": 26, "phonon_energy_below_which_half_of_the_resistivity_at_77K_lies_meV": 16}, "ground_state": {"method": "r²SCAN", "program": "dft", "energy_above_hull_meV_per_atom": 53, "magnetic_order": "none"}, "notes_on_the_results": {"notes": ["In μΩ cm, the resistivity is 1207 times the transport coupling, λ_tr, over the square of the plasma energy in eV, times 0.86 for how fully 300 K excites the phonons, and times 0.98 for the rest: the current favours the states that scatter least, and the bands change within kT of the Fermi level. The rise with temperature and the value at 77 K are by Ziman's formula, which at 77 K lay 10 to 80% above the full Boltzmann equation in our tests.", "The mean free path is so short that a real crystal's resistivity would begin to saturate, below the value given. The wire is a square one along c, the best of three directions at right angles, whose walls scatter every electron diffusely. Wires in other directions may differ: in our two tests on cubic metals, they gave up to 7% more in NiAl, and about twice as much in ReO₃.", "The mean free path isn't scaled to the converged plasma energy, and its convergence with the mesh for the Fermi surface wasn't checked. With an eighth of the points on the mesh for the Fermi surface, the resistivity comes out within 1%, and the wire's differs by under 1%. The full mesh's density of states is within 3% of the converged one. The phonons' own mesh wasn't refined. At q = (0, 0, 0.5), q = (0.5, 0, 0.5) and q = (0.5, 0.5, 0.5) in the reciprocal axes of the cell that is given, where a distortion would double the primitive cell, the phonons are merely interpolated, so an instability there could be missed."]}, "run_times": {"this_property": ["r²SCAN single point, 2 runs (13 atoms): 7 s (64 k-points) and 21 s (576 k-points) on 4 vCPUs.", "r²SCAN relaxation (13 atoms, 294 k-points, 2 steps): 10 s on 16 vCPUs (Intel Xeon).", "r²SCAN DFPT electron–phonon coupling with its ground state, Boltzmann resistivity and Eliashberg equations (13 atoms, 216 k-points, 8-point q-mesh, 4,096-point fine k- and q-mesh): 20 min on 60 vCPUs (AMD EPYC).", "Together these used 20 vCPU-hours."]}}